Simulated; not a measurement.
{"formula": "Ti3Mn2In", "space_group": "P4/mmm", "property": "surface energy and work function", "of": {"face": "(1 0 1)", "terminations": ["Ti, with TiIn at 0.85 Å beneath it as cut", "Mn, with Mn at 0.93 Å beneath it as cut"]}, "method": {"name": "r²SCAN on a slab", "program": "dft", "known_error": "In our r²SCAN tests, work functions were 0.2 eV too low on average and up to 0.7 (37 faces of 16 crystals), and five elements' mean surface energies within 21% of measurement; compounds' are untested."}, "notes": ["The slab has no spin, so any moment that Mn would take up at the face is left out.", "The surface stress is rough: in our test on one face of a metal, it went from 0.8 to 1.9 N/m with the mesh and the thickness.", "The cut breaks 25.9 Ti–Mn (2.51 to 2.65 Å), 12.9 Ti–In (2.95 Å), 9.7 Ti–Ti (3.06 Å), 6.5 Mn–Mn (3.06 Å), 3.2 In–In (3.06 Å) and 3.2 Mn–In (3.29 Å) bonds per nm², for the two new faces together.", "The slab's two sides differ, so its energy and stress are their means, and any pair of numbers is in the order of the terminations.", "The slab is bare and stoichiometric. A learned potential (PET-OMat) chose its cut and starting positions, from which r²SCAN relaxed it, with its middle held. A reconstruction may have been missed, and no other thickness was tried."], "values": {"mean_surface_energy_J_per_m2": 2.38, "work_function_eV": [3.87, 3.96], "mean_tensile_surface_stress_averaged_over_directions_N_per_m": 2.2, "outer_atoms_move_out_from_slab_middle_A": [{"Ti": -0.21}, {"Mn": -0.4}]}, "structure": {"cell": {"a": 3.057, "c": 9.637}, "sites": [["Ti", "1a", 0, 0, 0], ["Ti", "2g", 0, 0, 0.2916], ["Mn", "2h", 0.5, 0.5, 0.1591], ["In", "1d", 0.5, 0.5, 0.5]], "relaxed_in": "r²SCAN", "starting_structure": "a calculated one from the Open Quantum Materials Database", "slab": {"atoms": 30, "thickness_A": 14.6, "surface_cell": {"a": 3.06, "b": 10.11, "gamma": 90.0}}}, "ground_state": {"method": "r²SCAN", "program": "dft", "energy_above_hull_meV_per_atom": 46, "magnetic_order": "none"}, "notes_on_the_results": {"notes": ["Another cut of this face gives 2.15 J/m²."]}, "run_times": {"this_property": ["The learned potential PET-OMat, first guess at the structure, which DFT may not use (6 atoms): 11 s on 4 vCPUs (AMD EPYC).", "The learned potential PET-OMat, screening and relaxations of candidate slabs, 3 runs (at most 112 atoms): from 72 s (1 face) to 3.9 min (13 faces) on 16 vCPUs (AMD EPYC), summing to 6.4 min.", "r²SCAN relaxation in a fixed cell, 5 runs (cell with vacuum): from 13 s (12 atoms, 144 k-points, 4 steps) to 3.1 min (60 atoms, 24 k-points, 6 steps) on 16 vCPUs (AMD EPYC), summing to 9.1 min.", "r²SCAN single point, 4 runs: from 28 s (6 atoms, 2,268 k-points) to 87 s (6 atoms, 2,484 k-points) on 4 vCPUs (Intel Xeon), summing to 4.1 min.", "r²SCAN single point, 6 runs: from 18 s (12 atoms, 1,188 k-points) to 2.1 min (60 atoms, 54 k-points, cell with vacuum) on 16 vCPUs (AMD EPYC), summing to 7.0 min.", "Together these used 6.3 vCPU-hours.", "These runs were for 5 cuts of its faces together."]}}